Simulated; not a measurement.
{"material": "amorphous SiO₂/largely crystalline HfO₂ with an oxide layer of 50% Ge and 50% In", "family": "dipole layers between amorphous silica and largely crystalline hafnia", "design": {"dopant": "In", "codopant": "Ge", "share": 50}, "added_cations_1e14_per_cm2": {"Ge": 3.63, "In": 3.63}, "method": "Learned potentials made this structure. NEP89 quenched the two films, and PET-MAD relaxed them, and then, with every mass set to 25 u, melted the middle of the stack at 5000 K, held it at 3200 K for 4.5 ps, cooled it to 1400 K in 9 ps and then to 100 K, and relaxed it. r²SCAN at 500 eV (PAW, Γ point, dipole correction) then relaxed it for up to 12 steps, towards 0.12 eV/Å. Atoms tagged 0 stayed where the potentials put them, and those tagged 2 moved as one body. The undoped stacks' and crystalline oxides' values were calculated beforehand in the DFT code, with the same PAW files. A threshold shift is the vacuum step of a blank, which is the same stack with a layer of HfO₂, less this stack's.", "check_against_measurements": "This method missed its check: for six elements, differences between mean shifts were 0.32 V off, where 0.25 was allowed and predicting no change gives 0.44. That supports a large change's direction, and not its size. The other quantities are unchecked. No measured shift was compared for Ge. No measured shift was compared for In.", "limits": "There is no silicon channel, gate metal or fixed charge, and the layer was put at the interface by hand. The potentials have no explicit long-range electrostatics. PET-MAD's energies favour large dipoles more than r²SCAN's do, so it probably exaggerates differences between layers. The slab's free faces can set its gap. The melt's height is fixed by an assumed volume for each oxide, which the added thickness mostly repeats.", "note": "This is one small glass. Its step scatters from glass to glass by 0.6 to 1.2 V, depending on the layer, so only the mean of many is a prediction. A state's shares are as the DFT code divides it among the atoms, and another division would give other shares.", "zero_of_the_shifts": "The blank only adds HfO₂ to HfO₂, which should shift nothing, yet its vacuum step lies 0.26 ± 0.05 V from that of the stack with no layer, for an unknown cause. So the zero of these shifts is unsure by about that much, and those from the blank were mostly more negative than the measured ones. This layer's mean shift is negative from the blank and positive from the stack with no layer, so the calculation doesn't show which way it moves a threshold.", "threshold_shift_of_all_cells_V": {"mean": -0.031, "standard_error": 0.067, "cells": 126, "mean_from_the_stack_with_no_layer": 0.234}, "r2SCAN": {"vacuum_step_hafnia_less_silica_eV": -1.343, "slab_gap_eV": 3.063, "highest_filled_state_shares": {"O": 0.95, "Si": 0.0, "Hf": 0.05, "In": 0.0, "Ge": 0.0}, "lowest_empty_state_shares": {"O": 0.52, "Si": 0.04, "Hf": 0.07, "In": 0.36, "Ge": 0.01}, "threshold_shift_V": -0.332, "largest_force_left_eV_per_angstrom": 0.838, "dopants": {"Ge": {"effective_coordination_number": 4.01, "oxygen_bond_angstrom": 1.773, "share_of_its_oxygens_on_Si": 0.13, "share_of_its_oxygens_on_Hf": 0.8}, "In": {"effective_coordination_number": 4.32, "oxygen_bond_angstrom": 2.101, "share_of_its_oxygens_on_Si": 0.65, "share_of_its_oxygens_on_Hf": 0.59}}, "Si_O_Si_bridges": 39, "oxygens_on_one_Si": 18, "O_O_bonds": 0}, "structure_from_the_learned_potentials": {"cell_angstrom": [10.5, 10.5, 29.0], "elements": "O O O Si O O O Si Si Si O O O O Si O O O O O O O O O O Si Si O O O Si Si O Si O O Si O O O Si Si Si O Si O O Si O O O O O O O O Si O Si O O Si Si O Si O Si Si O Si O O O Hf O O Hf O O Hf O O O Hf O O Hf Hf Hf O O Hf Hf O O O Hf Hf O O O O O O O Hf O Hf Hf Hf O O O O O O O Hf O O Hf O O Hf O Hf O O O Hf Hf O Hf O O O O O O O O Hf Hf O In In O O O Ge O O Ge In O Ge O Ge In O O O O O O O", "tags": "1001110110101101100000101001101011100010000010100111001000101100001101112212211111121222211122112122221221111212122211112211211111112121122221211111111111111111111111", "positions_angstrom": [[6.69, 7.579, 11.122], [8.244, 7.063, 5.079], [1.873, 1.411, 6.898], [2.792, 6.567, 11.594], [1.797, 3.425, 9.249], [2.412, 6.212, 10.06], [1.326, 9.439, 7.167], [7.432, 6.179, 10.852], [0.157, 3.002, 9.36], [7.905, 9.722, 8.374], [2.532, 7.408, 15.162], [9.821, 8.393, 6.357], [7.841, 3.031, 15.551], [7.726, 9.585, 14.491], [4.308, 3.884, 6.287], [3.107, 0.371, 11.829], [1.139, 0.14, 13.926], [9.495, 9.501, 8.704], [7.973, 9.884, 5.163], [5.726, 4.216, 5.564], [7.394, 2.097, 5.431], [3.8, 10.243, 7.392], [8.708, 9.955, 19.733], [7.485, 3.846, 7.48], [7.522, 5.959, 9.252], [7.238, 3.66, 5.868], [0.405, 1.994, 6.647], [1.737, 5.742, 12.575], [8.363, 1.204, 12.963], [1.698, 5.361, 7.634], [5.007, 4.556, 11.691], [2.68, 9.256, 8.015], [9.527, 4.214, 9.302], [3.247, 9.484, 10.958], [6.518, 9.996, 12.2], [7.784, 0.582, 7.493], [1.443, 4.853, 6.103], [3.001, 4.612, 5.593], [5.886, 0.986, 14.168], [8.394, 4.509, 5.089], [8.338, 4.94, 8.338], [3.43, 1.327, 7.288], [1.965, 6.646, 8.573], [0.536, 7.417, 8.63], [6.296, 9.111, 10.91], [4.382, 4.26, 7.891], [0.042, 2.146, 10.75], [0.031, 8.687, 7.76], [7.431, 8.528, 7.336], [2.368, 9.636, 9.597], [6.535, 4.941, 11.362], [8.862, 6.212, 11.576], [0.649, 3.451, 6.01], [0.347, 5.81, 5.3], [7.088, 9.81, 9.711], [4.195, 2.248, 6.2], [9.213, 5.822, 5.615], [9.158, 5.789, 7.242], [4.222, 1.222, 16.429], [9.852, 1.128, 5.767], [4.742, 9.192, 10.496], [7.153, 0.229, 13.506], [8.248, 0.815, 5.94], [3.086, 7.684, 7.954], [8.273, 8.459, 5.92], [10.147, 2.132, 8.043], [1.73, 4.282, 13.431], [3.471, 3.459, 9.088], [3.798, 1.894, 8.76], [7.886, 4.686, 15.506], [2.737, 8.18, 11.824], [4.228, 5.97, 11.98], [8.998, 1.046, 21.645], [5.075, 9.882, 22.346], [8.293, 5.012, 13.961], [3.801, 2.74, 23.544], [5.274, 6.203, 22.034], [10.053, 5.585, 19.827], [1.856, 6.524, 20.426], [3.136, 5.628, 19.169], [3.321, 7.689, 18.573], [0.478, 8.086, 18.568], [0.69, 2.391, 20.25], [2.694, 7.765, 23.29], [0.097, 4.221, 13.319], [0.906, 4.416, 21.851], [5.168, 2.67, 22.003], [7.628, 1.003, 23.182], [0.236, 6.412, 21.833], [8.689, 0.643, 17.059], [7.938, 6.305, 18.296], [9.834, 6.701, 17.362], [2.454, 4.418, 23.153], [3.255, 9.72, 23.739], [8.774, 3.874, 21.341], [7.207, 6.585, 21.04], [10.336, 2.614, 22.11], [2.359, 1.54, 19.304], [5.873, 8.151, 22.835], [6.723, 5.99, 23.531], [3.66, 4.323, 21.508], [6.188, 4.388, 21.626], [5.023, 5.974, 19.618], [8.588, 9.524, 23.144], [1.0, 8.36, 22.381], [9.892, 6.225, 13.223], [9.403, 7.905, 21.286], [0.974, 8.546, 14.633], [7.896, 5.062, 19.881], [7.849, 7.624, 22.705], [6.55, 4.166, 18.514], [8.997, 2.673, 23.663], [2.057, 3.873, 18.936], [1.323, 2.748, 23.716], [1.424, 6.174, 23.594], [0.978, 0.757, 22.175], [6.427, 10.364, 18.107], [10.083, 9.953, 18.106], [0.802, 10.204, 19.87], [3.371, 1.49, 15.049], [10.085, 9.853, 21.582], [3.728, 7.793, 21.632], [0.525, 1.403, 17.77], [5.933, 6.051, 17.631], [6.012, 0.06, 23.921], [4.759, 9.19, 18.38], [5.781, 9.467, 20.287], [9.184, 4.894, 16.468], [2.902, 1.628, 17.353], [9.29, 2.498, 16.983], [1.421, 1.102, 15.819], [2.287, 2.889, 12.843], [7.76, 4.316, 23.029], [2.309, 4.586, 14.911], [6.291, 0.941, 21.617], [5.905, 7.957, 17.205], [10.493, 2.378, 15.334], [6.522, 2.755, 23.512], [9.153, 6.049, 23.041], [3.678, 0.943, 21.668], [3.879, 6.031, 23.552], [1.992, 8.484, 19.822], [2.553, 1.139, 23.314], [4.397, 2.378, 19.612], [7.303, 9.507, 16.427], [8.997, 2.907, 13.718], [1.318, 5.887, 17.371], [6.535, 5.42, 15.877], [4.405, 10.145, 16.625], [2.505, 5.917, 16.082], [0.161, 8.011, 12.942], [10.235, 7.015, 15.254], [7.088, 0.134, 19.75], [4.268, 1.739, 13.17], [5.423, 2.2, 16.898], [5.797, 2.583, 18.576], [7.178, 1.891, 19.416], [0.377, 4.003, 19.511], [1.152, 1.208, 12.139], [4.185, 3.863, 10.463], [3.194, 10.167, 19.276], [3.911, 5.513, 17.13], [0.838, 9.758, 16.325], [9.38, 3.523, 18.691], [5.042, 3.564, 12.924], [8.973, 8.498, 17.128]]}, "structure_after_r2SCAN": {"cell_angstrom": [10.5, 10.5, 29.0], "elements": "O O O Si O O O Si Si Si O O O O Si O O O O O O O O O O Si Si O O O Si Si O Si O O Si O O O Si Si Si O Si O O Si O O O O O O O O Si O Si O O Si Si O Si O Si Si O Si O O O Hf O O Hf O O Hf O O O Hf O O Hf Hf Hf O O Hf Hf O O O Hf Hf O O O O O O O Hf O Hf Hf Hf O O O O O O O Hf O O Hf O O Hf O Hf O O O Hf Hf O Hf O O O O O O O O Hf Hf O In In O O O Ge O O Ge In O Ge O Ge In O O O O O O O", "tags": "1001110110101101100000101001101011100010000010100111001000101100001101112212211111121222211122112122221221111212122211112211211111112121122221211111111111111111111111", "positions_angstrom": [[6.102, 7.555, 10.766], [8.244, 7.063, 5.079], [1.873, 1.411, 6.898], [2.652, 6.608, 11.616], [1.749, 3.402, 9.216], [2.397, 6.221, 10.059], [1.326, 9.439, 7.167], [7.059, 6.261, 10.725], [0.112, 3.03, 9.339], [7.905, 9.722, 8.374], [1.764, 7.674, 15.314], [9.821, 8.393, 6.357], [7.118, 3.316, 15.459], [7.677, 10.033, 14.672], [4.308, 3.884, 6.287], [2.655, 0.447, 11.922], [0.534, 0.366, 14.004], [9.495, 9.501, 8.704], [7.973, 9.884, 5.163], [5.726, 4.216, 5.564], [7.394, 2.097, 5.431], [3.8, 10.243, 7.392], [7.89, 10.32, 19.742], [7.485, 3.846, 7.48], [7.424, 5.925, 9.196], [7.238, 3.66, 5.868], [0.405, 1.994, 6.647], [1.49, 5.9, 12.526], [7.899, 1.506, 12.825], [1.698, 5.361, 7.634], [4.802, 4.546, 11.73], [2.68, 9.256, 8.015], [9.522, 4.268, 9.288], [3.109, 9.622, 11.044], [6.9, 9.62, 12.235], [7.784, 0.582, 7.493], [1.443, 4.853, 6.103], [3.001, 4.612, 5.593], [5.442, 0.679, 13.835], [8.394, 4.509, 5.089], [8.338, 4.94, 8.338], [3.43, 1.327, 7.288], [1.965, 6.646, 8.573], [0.536, 7.417, 8.63], [6.202, 9.157, 10.899], [4.382, 4.26, 7.891], [-0.156, 2.204, 10.698], [0.031, 8.687, 7.76], [7.431, 8.528, 7.336], [2.398, 9.657, 9.585], [6.304, 4.958, 11.304], [8.375, 6.581, 11.582], [0.649, 3.451, 6.01], [0.347, 5.81, 5.3], [7.0, 9.801, 9.663], [4.195, 2.248, 6.2], [9.213, 5.822, 5.615], [9.158, 5.789, 7.242], [3.445, 1.561, 16.477], [9.852, 1.128, 5.767], [4.696, 9.734, 10.875], [6.958, 0.267, 13.392], [8.248, 0.815, 5.94], [3.086, 7.684, 7.954], [8.273, 8.459, 5.92], [10.147, 2.132, 8.043], [1.2, 4.53, 13.407], [3.42, 3.451, 9.069], [3.798, 1.894, 8.76], [7.126, 4.973, 15.467], [2.687, 8.225, 11.787], [4.023, 5.928, 12.112], [8.101, 1.441, 21.641], [4.178, 10.278, 22.342], [7.668, 5.331, 13.964], [2.904, 3.135, 23.54], [4.377, 6.599, 22.03], [9.167, 5.961, 19.785], [0.992, 6.872, 20.458], [2.34, 5.919, 19.3], [2.508, 7.981, 18.631], [-0.33, 8.426, 18.589], [-0.175, 2.758, 20.272], [1.797, 8.161, 23.286], [-0.449, 4.565, 13.23], [0.009, 4.811, 21.847], [4.271, 3.065, 21.999], [6.731, 1.399, 23.178], [-0.66, 6.808, 21.829], [7.899, 1.011, 17.119], [7.059, 6.643, 18.282], [8.991, 7.018, 17.433], [1.557, 4.814, 23.149], [2.358, 10.116, 23.735], [7.879, 4.279, 21.333], [6.325, 6.984, 21.049], [9.439, 3.01, 22.106], [1.446, 1.874, 19.27], [4.976, 8.547, 22.831], [5.826, 6.386, 23.527], [2.763, 4.718, 21.504], [5.291, 4.784, 21.622], [4.245, 6.322, 19.635], [7.691, 9.92, 23.14], [0.103, 8.756, 22.377], [9.291, 6.523, 13.281], [8.512, 8.296, 21.284], [0.239, 8.823, 14.765], [6.969, 5.46, 19.889], [6.952, 8.02, 22.701], [5.706, 4.502, 18.498], [8.1, 3.068, 23.659], [1.197, 4.22, 18.966], [0.426, 3.144, 23.712], [0.527, 6.57, 23.59], [0.081, 1.152, 22.171], [5.637, 10.593, 18.066], [9.285, 10.297, 18.113], [-0.016, 10.58, 19.878], [2.774, 1.771, 15.012], [9.188, 10.249, 21.578], [2.831, 8.188, 21.628], [-0.226, 1.776, 17.776], [5.088, 6.366, 17.541], [5.115, 0.456, 23.917], [3.924, 9.474, 18.366], [4.933, 9.835, 20.278], [8.367, 5.198, 16.494], [2.122, 2.048, 17.321], [8.535, 2.843, 16.96], [0.713, 1.425, 15.804], [1.774, 3.109, 12.903], [6.863, 4.712, 23.025], [1.584, 4.833, 14.967], [5.394, 1.337, 21.613], [5.044, 8.266, 17.088], [9.774, 2.674, 15.299], [5.625, 3.151, 23.508], [8.256, 6.444, 23.037], [2.781, 1.339, 21.664], [2.982, 6.427, 23.548], [1.173, 8.834, 19.837], [1.656, 1.535, 23.31], [3.548, 2.792, 19.617], [6.544, 9.85, 16.36], [8.372, 3.24, 13.666], [0.436, 6.159, 17.382], [5.754, 5.691, 15.82], [3.545, 10.481, 16.67], [1.684, 6.144, 16.162], [-0.236, 8.196, 12.996], [9.424, 7.359, 15.294], [6.257, 0.448, 19.696], [3.845, 1.792, 13.212], [4.69, 2.482, 16.912], [4.96, 2.93, 18.594], [6.321, 2.196, 19.412], [-0.489, 4.373, 19.519], [0.748, 1.342, 12.218], [4.016, 3.866, 10.486], [2.362, 10.52, 19.213], [3.075, 5.757, 17.226], [0.086, 10.129, 16.403], [8.554, 3.833, 18.683], [4.878, 3.487, 12.914], [8.153, 8.827, 17.202]]}, "run_times": ["melt and quench of 2 cells with the learned potential PET-MAD, 64 runs (166 atoms): 2,093 to 8,731 s each on 4 vCPUs (AMD EPYC, Intel Xeon).", "r²SCAN relaxation, 128 runs (166 atoms): 123 to 1,197 s each on 16 vCPUs (AMD EPYC, Intel Xeon).", "HSE06 single point, 4 runs (166 atoms): 577 to 977 s each on 16 vCPUs (AMD EPYC, Intel Xeon)."]}